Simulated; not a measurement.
{"formula": "C8H14O6", "space_group": "P2_1", "property": "relaxed structure and formation energy", "method": {"name": "r²SCAN+rVV10", "program": "dft", "known_error": "On molecular and organic crystals with hydrogen in our tests, none with a Hubbard U, it put 14 formation energies 0.1 eV per atom below their measured enthalpies, and made volumes 5% too small, on average. Its competing phases and elements may have used any of our builds. Put on one zero, their energies agreed within 0.13 meV per atom in nine of ten, but about one magnetic run in fifty ended in another state."}, "notes": ["The hull is built from a list of measured and predicted phases of these elements, in the same method. Most of those were relaxed by a learned potential and then loosely by DFT, which in a few left the potential's cell as it was.", "The formation energy leaves out zero-point energy, which matters with so much hydrogen.", "The cohesive energy is relative to free atoms, and not to free molecules.", "An organic compound can lie far above the hull and still keep, since its bonds change only over high barriers.", "The groups are judged by their atoms' distances, and leave out bonds to metals.", "A label such as C1 counts that element's sites, in the structure's order.", "The formation energy is relative to graphite, H₂ molecules and O₂ molecules.", "Our list of phases has no other structure of this formula, so none was compared.", "In a crystal of molecules, the gap in r²SCAN+rVV10 was typically 35 to 45% narrower than by G₀W₀ in our tests."], "structure": {"cell": {"a": 5.987, "b": 7.363, "c": 10.675, "beta": 94.26}, "sites": [["C", "2a", 0.0154, 0, 0.3615], ["C", "2a", 0.1632, 0.7032, 0.2913], ["C", "2a", 0.1638, 0.616, 0.085], ["C", "2a", 0.2203, 0.8762, 0.3647], ["C", "2a", 0.2554, 0.4565, 0.1634], ["C", "2a", 0.3435, 0.5538, 0.2864], ["C", "2a", 0.4179, 0.3383, 0.0992], ["C", "2a", 0.4227, 0.1296, 0.7215], ["H", "2a", 0.0038, 0.2865, 0.1222], ["H", "2a", 0.0153, 0.641, 0.3275], ["H", "2a", 0.0395, 0.5327, 0.736], ["H", "2a", 0.1194, 0.4283, 0.5957], ["H", "2a", 0.1449, 0.2475, 0.3888], ["H", "2a", 0.1692, 0.7639, 0.527], ["H", "2a", 0.3045, 0.0201, 0.7365], ["H", "2a", 0.3592, 0.9478, 0.3249], ["H", "2a", 0.3301, 0.2705, 0.0189], ["H", "2a", 0.37, 0.1968, 0.6333], ["H", "2a", 0.4154, 0.2272, 0.7984], ["H", "2a", 0.4825, 0.4088, 0.4293], ["H", "2a", 0.4444, 0.9167, 0.935], ["H", "2a", 0.4878, 0.2352, 0.1644], ["O", "2a", 0.0573, 0.1594, 0.4339], ["O", "2a", 0.0627, 0.3582, 0.1949], ["O", "2a", 0.1076, 0.7517, 0.1598], ["O", "2a", 0.1326, 0.624, 0.9716], ["O", "2a", 0.2945, 0.8281, 0.4894], ["O", "2a", 0.332, 0.4368, 0.3896]], "relaxed_in": "r²SCAN+rVV10", "before_relaxation": {"source": "a measured one from the Crystallography Open Database", "space_group": "P2_1", "cell": {"a": 6.139, "b": 7.409, "c": 10.814, "beta": 95}, "sites": [["C", "2a", 0.0125, 0, 0.3607], ["C", "2a", 0.1621, 0.7063, 0.2922], ["C", "2a", 0.1629, 0.6229, 0.0876], ["C", "2a", 0.215, 0.8798, 0.3646], ["C", "2a", 0.2563, 0.4642, 0.1646], ["C", "2a", 0.3416, 0.5609, 0.2865], ["C", "2a", 0.4154, 0.3498, 0.1002], ["C", "2a", 0.4315, 0.1398, 0.7205], ["H", "2a", 0.0063, 0.3094, 0.132], ["H", "2a", 0.0313, 0.6454, 0.3209], ["H", "2a", 0.0353, 0.5254, 0.7266], ["H", "2a", 0.0981, 0.4308, 0.6], ["H", "2a", 0.1169, 0.2324, 0.3849], ["H", "2a", 0.1813, 0.7786, 0.5171], ["H", "2a", 0.3287, 0.0447, 0.7308], ["H", "2a", 0.3324, 0.9451, 0.3255], ["H", "2a", 0.3351, 0.2954, 0.0271], ["H", "2a", 0.3893, 0.2032, 0.6434], ["H", "2a", 0.4385, 0.2209, 0.7909], ["H", "2a", 0.4644, 0.4198, 0.4245], ["H", "2a", 0.4682, 0.9245, 0.9283], ["H", "2a", 0.4737, 0.2572, 0.157], ["O", "2a", 0.0526, 0.1624, 0.4296], ["O", "2a", 0.0703, 0.3627, 0.1946], ["O", "2a", 0.106, 0.7564, 0.1622], ["O", "2a", 0.1337, 0.6333, 0.9759], ["O", "2a", 0.2919, 0.8342, 0.4886], ["O", "2a", 0.3341, 0.4425, 0.3883]]}}, "values": {"formation_energy_eV_per_atom": -0.525, "energy_above_hull_meV_per_atom": 184, "cohesive_energy_eV_per_atom": 4.51, "band_gap_eV": 4.53, "gap_is_direct": false, "least_direct_gap_eV": 4.55, "density_g_per_cm3": 1.46, "volume_Å3_per_atom": 8.38, "magnetic_order": "none", "covalent_groups_of_non_metals_per_formula_unit": {"C8H14O6": 1}, "dimensions_of_bonding": 0, "is_polar": true, "nearest_neighbours_Å": {"H–O": 0.98, "C–H": 1.09, "C–O": 1.21}, "neighbours": {"C1": "2 H at 1.09 Å (109° apart), 1 O at 1.42 Å and 1 C at 1.53 Å (O–C–C 112°)", "C2 and C4": "1 H at 1.09 to 1.10 Å, 1 O at 1.42 to 1.46 Å and 2 C at 1.52 to 1.54 Å", "C3": "2 O at 1.21 and 1.34 Å (122° apart) and 1 C at 1.52 Å", "C5 and C6": "1 O at 1.40 to 1.42 Å and 3 C at 1.51 to 1.55 Å", "C7 and C8": "3 H at 1.09 Å and 1 C at 1.51 to 1.52 Å", "H1, H6 and H12": "1 O at 0.98 to 1.00 Å, facing 1 O at 1.64 to 1.73 Å (O–H···O 163 to 171°)", "H2, H3, H4, H7, H8, H9, H10, H11, H13 and H14": "1 C at 1.09 to 1.10 Å", "H5": "1 O at 0.98 Å, facing 1 O at 1.79 Å (O–H···O 150°)", "O1, O2, O5 and O6": "1 H at 0.98 to 1.00 Å and 1 C at 1.40 to 1.42 Å", "O3": "2 C at 1.34 and 1.46 Å (110° apart)", "O4": "1 C at 1.21 Å"}, "lowest_mixture_of_other_formulas": [{"formula": "H2O", "space_group": "R-3", "share_of_atoms": 0.643, "formation_energy_eV_per_atom": -1.067, "structure_is_from": "the Materials Project"}, {"formula": "C", "share_of_atoms": 0.268}, {"formula": "CH4", "space_group": "I-43m", "share_of_atoms": 0.089, "formation_energy_eV_per_atom": -0.258, "structure_is_from": "the Materials Project"}], "energy_above_that_mixture_meV_per_atom": 184}, "measured": ["Measured at 150 K: a = 6.139 Å, b = 7.409 Å, c = 10.814 Å and β = 95.00° (Jones et al., Acta Crystallographica E, 2007; COD 2214779). The relaxed volume is 4.2% smaller. In the measured cell, the relaxed fractional coordinates put every atom but H within 0.07 Å of its measured place, and every H within 0.24 Å. A measured place of H is often rough, above all where it was found with X-rays, which hardly see H and put it too near the atom that it is bonded to."], "notes_on_the_results": {"notes": ["DFT reaches this structure both by itself and after a learned potential has taken the relaxation's first steps. No distortion of lower symmetry was looked for, except any that an order of spins or orbitals brings, so the crystal may be unstable against one.", "The strongest bonds, judged by their lengths, form separate C₈H₁₄O₆ groups, and the shortest contact between those is H–O at 1.64 Å. Between atoms other than H it is O–O at 2.62 Å.", "No moments survive from a start with parallel spins.", "The band gap is indirect, from the zone-boundary point k = (0.5, 0, 0) to the zone-boundary point k = (0.5, 0, −0.5). At their nearest, the two edges' k-points lie 0.30 Å⁻¹ apart. The least direct gap lies at a point near k = (0.49, 0, 0.12). Here k is in the reciprocal axes of the conventional cell."]}, "run_times": {"relaxation_and_ground_state": ["The learned potential PET-MAD, first guess at the structure, which DFT may not use (56 atoms): 34 s on 4 vCPUs (Intel Xeon).", "r²SCAN+rVV10 single point, 2 runs (56 atoms, 24 k-points, spin-polarised): 24 to 33 s each on 16 vCPUs (Intel Xeon).", "r²SCAN+rVV10 relaxation, 4 runs (56 atoms): from 18 s (18 k-points, 10 steps) to 41 s (24 k-points, 13 steps) on 16 vCPUs, summing to 96 s.", "r²SCAN+rVV10 single point with band energies, 3 runs (56 atoms, 24 k-points): from 23 s (bands at 30 k-points) to 34 s (bands at 74 k-points) on 16 vCPUs (Intel Xeon), summing to 82 s.", "Together these used 65 vCPU-minutes."]}}